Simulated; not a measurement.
{"formula": "LaRu2", "space_group": "Fd-3m", "property": "relaxed structure and ground state", "method": {"name": "vdW-DF3-opt2", "program": "VASP 6.6.1", "in_general": "The crystal is relaxed with density functional theory in VASP, a plane-wave PAW code, using vdW-DF3-opt2, a nonlocal van der Waals functional, with spin. DFT starts from a learned potential's guess (PET-MAD or PET-OMat) where that lies near the starting structure, and from the starting structure too where the guess goes far. A few collinear magnetic orders are tried wherever a moment survives, and the relaxation keeps the starting symmetry unless such an order lowers it. All this is at 0 K, for perfectly ordered crystals, without zero-point energy, spin–orbit coupling or a Hubbard U. VASP gives the energies, forces and stresses, and our own optimiser moves the atoms and the cell, with the stress corrected for the finite cutoff."}, "values": {"volume_Å3_per_atom": 18.68, "density_g_per_cm3": 10.11, "formation_energy_eV_per_atom": -0.106, "band_gap_eV": 0.0, "magnetic_order": "none"}, "structure": {"origin_choice": 2, "cell": {"a": 7.653}, "sites": [["La", "8a", 0.125, 0.125, 0.125], ["Ru", "16d", 0.5, 0.5, 0.5]], "relaxed_in": "vdW-DF3-opt2", "starting_structure": "a measured one from the Crystallography Open Database", "before_relaxation": {"space_group": "Fd-3m", "origin_choice": 2, "cell": {"a": 7.71}, "sites": [["La", "8a", 0.125, 0.125, 0.125], ["Ru", "16d", 0.5, 0.5, 0.5]]}}, "measured": ["Measured at an unlisted temperature: a = 7.710 Å (Dewees et al., Journal of the Less-Common Metals 86, L9, 1982; COD 1523459). The relaxed volume is 2.2% smaller."], "notes_on_the_results": {"notes": ["Relaxed LaRu₂: space group Fd-3m, 6 atoms in the primitive cell, 18.68 Å³ per atom, 10.11 g/cm³", "Neighbours: La has 12 Ru at 3.17 Å and 4 La at 3.31 Å. Ru has 6 Ru at 2.71 Å and 6 La at 3.17 Å [icosahedron].", "Formation energy: −0.106 eV per atom, from double hcp La (space group P6_3/mmc) and hcp Ru (space group P6_3/mmc).", "Magnetism: no moments. No lower state came from starting with parallel or opposed spins.", "Band gap (vdW-DF3-opt2): none, so it is a metal. The density of states at the Fermi level, averaged over about 0.1 eV, is 1.30 per eV per atom."]}, "run_times": {"this_calculation": ["VASP, vdW-DF3-opt2 single point, 9 runs (6 atoms): from 30 s (4×4×4 k-mesh, spin-polarised, light settings) to 84 s (6×6×6 k-mesh, spin-polarised, light settings) on 16 vCPUs, summing to 8.3 min.", "The learned potential PET-OMat, finite-difference Hessian to precondition DFT's relaxation (6 atoms): 11 s on 4 vCPUs (AMD EPYC).", "VASP, vdW-DF3-opt2 relaxation (6 atoms, 6×6×6 k-mesh, 3 steps): 68 s on 16 vCPUs (AMD EPYC).", "VASP, vdW-DF3-opt2 single point with band energies (6 atoms, 432 k-points, bands at 45 k-points): 57 s on 16 vCPUs (AMD EPYC).", "Together these used 2.8 vCPU-hours."]}}